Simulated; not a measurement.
{"formula": "Y3Al5O12", "space_group": "Ia-3d", "property": "a dopant's or impurity's charge states, levels and formation energy", "of": {"defect": "Ag on Y's site"}, "series": ["Guests on Y's site in Y3Al5O12 (Ia-3d)", "Ag on Y's site in different crystals"], "results": {"r²SCAN": {"method": {"name": "r²SCAN supercell at one k-point, searched from several starting structures in PBEsol, corrected for its size, and set against HSE06's band edges, with the energies of the states that are stable or nearly so from a larger supercell of 160 atoms", "program": "VASP 6.6.1 for the supercells and the alignment of the band edges, and our DFT code for the host's permittivities, gap in HSE06 and competing phases, with our own scripts for the search, the relaxations and the size correction", "known_error": "As it's run here, against 33 measured levels of 4d and 5d metals on a site (21 in Si or Ge), this method was 0.18 eV off on average, or 14% of the gap (35% at worst), and mostly too high, where guessing mid-gap is 26% off. Any that it didn't find in the gap (5) count as at its edge. That passed our mark. The tests of the method as it's run here weren't blind: the calculation, and our rules for which values count, were refined after results on those cases had been seen, though nothing was fitted to them. Formation energies were checked only for 8 interstitial 3d metals in Si, and were 0.43 eV (16%) from measured ones on average, and mostly too low.", "formation_energies": "They are VASP's, all lowered by 0.04 eV, which is our DFT code's difference from it on single points at a charge of −2, each with its own elements. That is because VASP's PAW files here are lighter."}, "values": {"host_band_gap_in_HSE06_eV": 6.25, "stable_charges": [2, 1, 0, -1, -2], "transition_levels": [{"charges": "+2/+1", "above_valence_band_eV": 0.58, "below_conduction_band_eV": 5.67}, {"charges": "+1/0", "above_valence_band_eV": 1.03, "below_conduction_band_eV": 5.22}, {"charges": "0/-1", "above_valence_band_eV": 1.87, "below_conduction_band_eV": 4.38}, {"charges": "-1/-2", "above_valence_band_eV": 3.09, "below_conduction_band_eV": 3.16}], "formation_energy_with_fermi_level_at_valence_band_top_eV": {"+2": 1.26, "+1": 1.85, "0": 2.88, "-1": 4.75, "-2": 7.84}, "formation_energy_with_fermi_level_in_mid_gap_eV": 1.59, "growth_for_these_energies": {"favours_the_defect": "most", "chemical_potentials_from_elements_at_0_K_eV": {"Ag": 0.0, "Y": -8.43}, "in_equilibrium_with": ["elemental Ag", "O₂ gas at 1000 K and 1 bar", "solid Al₂O₃ from the Materials Project"]}, "unpaired_electrons": {"+2": 2, "+1": null, "0": null, "-1": 1, "-2": 0}, "capture_of_a_carrier": {"charge_before": -1, "captures": "electron", "zero_phonon_line_eV": 3.16, "relaxation_energy_eV": 1.09, "mean_phonon_energy_meV": 63, "huang_rhys_factor": 17.3, "classical_barrier_to_nonradiative_capture_eV": 0.98, "emission_peak_if_radiative_eV": 2.07, "emission_width_at_300_K_eV": 0.67}}, "bader_charges": {"method": "Bader's partition of r²SCAN's density in our DFT code, on VASP's structures and spins, in units of e. They are usually much smaller than formal charges.", "by_the_cell's_charge": {"+2": {"guest": 1.26, "atom_that_it_replaces": 2.25, "nearest_neighbours": [{"element": "O", "count": 8, "mean_charge": -1.38, "in_the_perfect_crystal": -1.64}]}, "+1": {"guest": 1.17, "atom_that_it_replaces": 2.25, "nearest_neighbours": [{"element": "O", "count": 8, "mean_charge": -1.44, "in_the_perfect_crystal": -1.64}]}, "0": {"guest": 1.18, "atom_that_it_replaces": 2.25, "nearest_neighbours": [{"element": "O", "count": 6, "in_the_perfect_crystal": -1.64}]}, "−1": {"guest": 0.99, "atom_that_it_replaces": 2.25, "nearest_neighbours": [{"element": "O", "count": 8, "mean_charge": -1.58, "in_the_perfect_crystal": -1.64}]}, "−2": {"guest": 0.63, "atom_that_it_replaces": 2.25, "nearest_neighbours": [{"element": "Al", "count": 2, "mean_charge": 2.56, "in_the_perfect_crystal": 2.57}, {"element": "O", "count": 8, "mean_charge": -1.64, "in_the_perfect_crystal": -1.64}]}}}, "second_code": {"method": "Our DFT code repeated the stable states in r²SCAN as single points on VASP's structures and spins, with its own PAW files and its own energies of the elements. It then searched each for a lower electronic state, with the spin free and the atoms held. The structures, the band edges, any change in a larger supercell and any hydrogen-like estimate are taken from the first calculation, so those aren't checked.", "levels_above_valence_band": {"(+2/+1)": {"VASP_eV": 0.58, "dft_eV": 0.6, "difference_as_percent_of_the_gap": 0.3}, "(+1/0)": {"VASP_eV": 1.03, "dft_eV": 1.02, "difference_as_percent_of_the_gap": -0.2}, "(0/−1)": {"VASP_eV": 1.87, "dft_eV": 1.87, "difference_as_percent_of_the_gap": 0.0}, "(−1/−2)": {"VASP_eV": 3.09, "dft_eV": 3.08, "difference_as_percent_of_the_gap": -0.2}}, "formation_energy_from_the_elements_in_mid_gap": {"VASP_eV": 10.06, "dft_eV": 10.02, "difference_as_percent": -0.4}, "search_by_charge": {"+2": "It found no state more than 0.05 eV lower.", "+1": "It found no state more than 0.05 eV lower.", "0": "It found no state more than 0.05 eV lower.", "−1": "It found no state more than 0.05 eV lower.", "−2": "It found no state more than 0.05 eV lower."}}, "g0w0": {"method": "Our DFT code ran G₀W₀ from r²SCAN, without spin–orbit coupling, on the host's own cell, with a k-mesh of 2×2×2, and on the defect's closed shells, with the supercell's 80 sites and one k-point. A closed shell's quasiparticle gives the level with the atoms held, and our own code corrects that for the cell's size, taking its charge as a point. VASP's energy of the relaxation that follows is added where an electron leaves, and subtracted where one arrives. A level that takes several electrons at once is the mean of its steps. These levels weren't converged in the cell's size or checked against measurements, and a d or f level can depend strongly on the functional from which G₀W₀ starts.", "host's_gap_eV": 7.38, "levels": {"(0/−1)": {"r²SCAN's_level_as_percent_of_HSE06's_gap": 30, "G₀W₀'s_level_above_its_valence_band_eV": 2.02, "as_percent_of_its_gap": 27, "steps": [{"from_charge": 0, "to_charge": -1, "G₀W₀'s_level_with_the_atoms_held_eV": 2.9, "r²SCAN's_relaxation_energy_eV": 0.88}]}, "(−1/−2)": {"r²SCAN's_level_as_percent_of_HSE06's_gap": 49, "G₀W₀'s_level_above_its_valence_band_eV": 3.23, "as_percent_of_its_gap": 44, "steps": [{"from_charge": -2, "to_charge": -1, "G₀W₀'s_level_with_the_atoms_held_eV": 2.28, "r²SCAN's_relaxation_energy_eV": 0.98, "change_in_a_larger_supercell_eV": -0.03}]}}}}, "HSE06": {"method": {"name": "HSE06 supercell at one k-point, with the atoms relaxed from where r²SCAN left them after a search in PBEsol, and also from where the other hybrid did, and corrected for its size, with r²SCAN's changes of energy in a larger supercell of 160 atoms", "program": "Our DFT code, after the semilocal runs in VASP 6.6.1, with our own scripts for the search, the relaxations and the size correction", "known_error": "As it's run here, against 33 measured levels of 4d and 5d metals on a site (21 in Si or Ge), this method was 0.12 eV off on average, or 10% of the gap (32% at worst), and mostly too high, where guessing mid-gap is 26% off. Any that it didn't find in the gap (6) count as at its edge. That passed our mark. The tests of the method as it's run here weren't blind: the calculation, and our rules for which values count, were refined after results on those cases had been seen, though nothing was fitted to them."}, "values": {"host_band_gap_eV": 6.28, "stable_charges": [2, 1, 0, -1, -2], "further_charges_may_be_stable": true, "transition_levels": [{"charges": "+2/+1", "above_valence_band_eV": 0.43, "below_conduction_band_eV": 5.86}, {"charges": "+1/0", "above_valence_band_eV": 0.63, "below_conduction_band_eV": 5.66}, {"charges": "0/-1", "above_valence_band_eV": 1.5, "below_conduction_band_eV": 4.79}, {"charges": "-1/-2", "above_valence_band_eV": 2.78, "below_conduction_band_eV": 3.5}], "capture_of_a_carrier": {"charge_before": -1, "captures": "electron", "zero_phonon_line_eV": 3.5, "relaxation_energy_eV": 1.21, "mean_phonon_energy_meV": 63, "huang_rhys_factor": 19.2, "classical_barrier_to_nonradiative_capture_eV": 1.08, "emission_peak_if_radiative_eV": 2.29, "emission_width_at_300_K_eV": 0.71}}}, "DD-RSH-CAM": {"method": {"name": "DD-RSH-CAM supercell at one k-point, with the atoms relaxed from where r²SCAN left them after a search in PBEsol, and also from where the other hybrid did, and corrected for its size, with r²SCAN's changes of energy in a larger supercell of 160 atoms", "program": "Our DFT code, after the semilocal runs in VASP 6.6.1, with our own scripts for the search, the relaxations and the size correction", "known_error": "As it's run here, against 31 measured levels of 4d and 5d metals on a site (21 in Si or Ge), this method was 0.17 eV off on average, or 13% of the gap (32% at worst), and mostly too high, where guessing mid-gap is 25% off. Any that it didn't find in the gap (6) count as at its edge. That passed our mark. It gave no value for 2 more. The tests of the method as it's run here weren't blind: the calculation, and our rules for which values count, were refined after results on those cases had been seen, though nothing was fitted to them."}, "values": {"host_band_gap_eV": 8.08, "stable_charges": [2, 1, 0, -1, -2], "further_charges_may_be_stable": true, "transition_levels": [{"charges": "+2/+1", "above_valence_band_eV": 1.66, "below_conduction_band_eV": 6.42}, {"charges": "+1/0", "above_valence_band_eV": 2.03, "below_conduction_band_eV": 6.05}, {"charges": "0/-1", "above_valence_band_eV": 2.47, "below_conduction_band_eV": 5.61}, {"charges": "-1/-2", "above_valence_band_eV": 3.74, "below_conduction_band_eV": 4.34}], "capture_of_a_carrier": {"charge_before": -1, "captures": "electron", "zero_phonon_line_eV": 4.34, "relaxation_energy_eV": 1.42, "mean_phonon_energy_meV": 65, "huang_rhys_factor": 21.8, "classical_barrier_to_nonradiative_capture_eV": 1.51, "emission_peak_if_radiative_eV": 2.92, "emission_width_at_300_K_eV": 0.77}}}}, "formation_energy_from_the_elements_in_mid_gap": {"about": "The guest comes from its element at 0 K, and any atom that it replaces returns to its own, so no compound limits their chemical potentials. The Fermi level is in the middle of HSE06's gap, and each method has its own lowest charge there. The elements have r²SCAN's structures and magnetic orders in each method, but for weak moments and moves worth under 0.05 eV, and any change that r²SCAN found in a larger supercell is added in each. Unless it's noted otherwise, the r²SCAN and rev-vdW-DF2 values are VASP's, shifted by our DFT code's difference from it on single points in r²SCAN. The HSE06 value comes from the same code and supercells as its levels, with no dispersion forces. The rev-vdW-DF2 value comes from single points in VASP on r²SCAN's structures and spins, at each charge within 0.5 eV of the lowest in r²SCAN. HSE06's and rev-vdW-DF2's formation energies haven't been checked against measurements. HSE06's value rests on elemental Y, and a hybrid is poorly suited to a metal with partly filled d bands.", "r²SCAN": {"program": "VASP, shifted towards our DFT code", "charge": -2, "energy_eV": 10.02}, "HSE06": {"program": "our DFT code", "charge": -2, "energy_eV": 9.89, "by_charge_with_fermi_level_at_valence_band_top_eV": {"+2": 10.84, "+1": 11.27, "0": 11.9, "−1": 13.39, "−2": 16.18}}, "rev-vdW-DF2": {"program": "VASP, shifted towards our DFT code", "charge": -2, "energy_eV": 9.75}, "agreement": {"on_the_sign": "they agree", "spread_eV": 0.27, "spread_as_percent_of_the_mean_size": 3}}, "explaining_quantities": {"about": "These are for the first supercell, and the charges that came out stable, except those whose energy is only an estimate. Each functional relaxes from the last one's structure, and stops once it's predicted to gain under 8 meV more (16 in r²SCAN, after its first step), so distances may be a few hundredths of an Å off its own minimum, or still the last one's. One k-point can split bonds that should be equal, by as much as 6% for a soft centre in a narrow gap, and so a splitting of that size doesn't show a real distortion. A guest's move off its site may be false too. Orbitals are Kohn–Sham ones at the supercell's one k-point, which misses the band edges, and count from that functional's own valence-band top with no correction for the cell's charge, so they aren't transition levels. The nearest atoms needn't all be bonded.", "host_band_edges_on_r²SCAN's_structure_with_the_mean_potentials_aligned": {"r²SCAN": {"valence_band_top_eV": 0.0, "conduction_band_bottom_eV": 5.12}, "HSE06": {"valence_band_top_eV": -0.83, "conduction_band_bottom_eV": 5.42}}, "host_static_permittivity_in_r²SCAN_principal_values": [11.2, 11.2, 11.2], "r²SCAN": {"moments_and_shares": "within VASP's atomic spheres", "nearest_atoms_of_the_replaced_atom_Å": {"O": [2.31, 2.31, 2.31, 2.31, 2.44, 2.44, 2.44, 2.44]}, "by_charge": {"+2": {"nearest_atoms_Å": {"O": [2.16, 2.16, 2.16, 2.17, 2.56, 2.57, 2.57, 2.58]}, "guest_off_its_site_Å": 0.01, "largest_move_of_a_host_atom_Å": 0.18, "the_cell's_moment_μB": 2, "moment_on_the_guest_μB": 0.23, "highest_filled_orbital": {"eV": -0.1, "percent_on_the_guest": 2}, "lowest_empty_orbital": {"eV": 0.16, "percent_on_the_guest": 12}}, "+1": {"is_settled": false, "nearest_atoms_Å": {"O": [2.28, 2.28, 2.31, 2.31, 2.4, 2.42, 2.55, 2.57]}, "guest_off_its_site_Å": 0.09, "largest_move_of_a_host_atom_Å": 0.06, "the_cell's_moment_μB": 3, "moment_on_the_guest_μB": 0.66, "highest_filled_orbital": {"eV": 0.16, "percent_on_the_guest": 7}, "lowest_empty_orbital": {"eV": 0.42, "percent_on_the_guest": 23}}, "0": {"is_settled": false, "no_atom_moved_in_this_functional": true, "nearest_atoms_Å": {"O": [2.08, 2.08, 2.33, 2.34, 2.43, 2.44, 2.8, 2.81]}, "guest_off_its_site_Å": 0.23, "largest_move_of_a_host_atom_Å": 0.2, "the_cell's_moment_μB": 0, "highest_filled_orbital": {"eV": 0.31, "percent_on_the_guest": 18}, "lowest_empty_orbital": {"eV": 0.95, "percent_on_the_guest": 40}}, "-1": {"nearest_atoms_Å": {"O": [2.24, 2.24, 2.38, 2.39, 2.49, 2.49, 2.72, 2.72]}, "guest_off_its_site_Å": 0.15, "largest_move_of_a_host_atom_Å": 0.16, "the_cell's_moment_μB": 1, "moment_on_the_guest_μB": 0.43, "highest_filled_orbital": {"eV": 0.85, "percent_on_the_guest": 40}, "lowest_empty_orbital": {"eV": 1.77, "percent_on_the_guest": 51}}, "-2": {"no_atom_moved_in_this_functional": true, "nearest_atoms_Å": {"O": [2.47, 2.47, 2.47, 2.47, 2.61, 2.61, 2.62, 2.62], "Al": [2.95, 2.95]}, "guest_off_its_site_Å": 0.0, "largest_move_of_a_host_atom_Å": 0.17, "the_cell's_moment_μB": 0, "highest_filled_orbital": {"eV": 1.95, "percent_on_the_guest": 64}, "lowest_empty_orbital": {"eV": 5.43, "percent_on_the_guest": 0}}}}, "HSE06": {"moments_and_shares": "Hirshfeld's and Voronoi's, in our DFT code", "nearest_atoms_of_the_replaced_atom_Å": {"O": [2.3, 2.3, 2.31, 2.31, 2.44, 2.44, 2.44, 2.44]}, "by_charge": {"+3": {"is_settled": false, "nearest_atoms_Å": {"O": [2.03, 2.04, 2.17, 2.17, 2.38, 2.4, 2.68, 2.7]}, "guest_off_its_site_Å": 0.44, "largest_move_of_a_host_atom_Å": 0.76, "the_cell's_moment_μB": 1, "moment_on_the_guest_μB": 0.23, "highest_filled_orbital": {"eV": -0.09, "percent_on_the_guest": 1}, "lowest_empty_orbital": {"eV": 1.32, "percent_on_the_guest": 24}}, "+2": {"nearest_atoms_Å": {"O": [2.19, 2.24, 2.24, 2.24, 2.65, 2.7], "Al": [2.88]}, "guest_off_its_site_Å": 0.38, "largest_move_of_a_host_atom_Å": 0.31, "the_cell's_moment_μB": 4, "moment_on_the_guest_μB": 0.69, "highest_filled_orbital": {"eV": -0.07, "percent_on_the_guest": 21}, "lowest_empty_orbital": {"eV": 1.54, "percent_on_the_guest": 13}}, "+1": {"nearest_atoms_Å": {"O": [2.23, 2.23, 2.3, 2.3, 2.32, 2.32, 2.71, 2.71]}, "guest_off_its_site_Å": 0.23, "largest_move_of_a_host_atom_Å": 0.09, "the_cell's_moment_μB": 3, "moment_on_the_guest_μB": 0.68, "highest_filled_orbital": {"eV": 0.34, "percent_on_the_guest": 6}, "lowest_empty_orbital": {"eV": 1.39, "percent_on_the_guest": 22}}, "0": {"nearest_atoms_Å": {"O": [2.03, 2.04, 2.3, 2.31, 2.41, 2.41, 2.82, 2.82]}, "guest_off_its_site_Å": 0.25, "largest_move_of_a_host_atom_Å": 0.24, "the_cell's_moment_μB": 0, "highest_filled_orbital": {"eV": 0.26, "percent_on_the_guest": 11}, "lowest_empty_orbital": {"eV": 2.08, "percent_on_the_guest": 38}}, "-1": {"nearest_atoms_Å": {"O": [2.22, 2.22, 2.38, 2.38, 2.49, 2.49, 2.74, 2.74]}, "guest_off_its_site_Å": 0.16, "largest_move_of_a_host_atom_Å": 0.17, "the_cell's_moment_μB": 1, "moment_on_the_guest_μB": 0.49, "highest_filled_orbital": {"eV": 0.73, "percent_on_the_guest": 26}, "lowest_empty_orbital": {"eV": 2.95, "percent_on_the_guest": 50}}, "-2": {"nearest_atoms_Å": {"O": [2.46, 2.46, 2.46, 2.46, 2.61, 2.61, 2.61, 2.61], "Al": [2.96, 2.96]}, "guest_off_its_site_Å": 0.0, "largest_move_of_a_host_atom_Å": 0.17, "the_cell's_moment_μB": 0, "highest_filled_orbital": {"eV": 1.81, "percent_on_the_guest": 50}, "lowest_empty_orbital": {"eV": 6.63, "percent_on_the_guest": 0}}}}, "DD-RSH-CAM": {"moments_and_shares": "Hirshfeld's and Voronoi's, in our DFT code", "nearest_atoms_of_the_replaced_atom_Å": {"O": [2.3, 2.3, 2.3, 2.3, 2.46, 2.46, 2.46, 2.46]}, "by_charge": {"+4": {"is_settled": false, "nearest_atoms_Å": {"O": [1.92, 1.95, 1.98, 2.03, 2.45, 2.6, 2.67, 2.94]}, "guest_off_its_site_Å": 0.54, "largest_move_of_a_host_atom_Å": 1.52, "the_cell's_moment_μB": 0, "highest_filled_orbital": {"eV": -0.08, "percent_on_the_guest": 2}, "lowest_empty_orbital": {"eV": 3.86, "percent_on_the_guest": 7}}, "+3": {"is_settled": false, "nearest_atoms_Å": {"O": [2.09, 2.16, 2.32, 2.34, 2.47, 2.53, 2.65, 2.68]}, "guest_off_its_site_Å": 0.47, "largest_move_of_a_host_atom_Å": 0.78, "the_cell's_moment_μB": 1, "moment_on_the_guest_μB": 0.52, "highest_filled_orbital": {"eV": -0.05, "percent_on_the_guest": 8}, "lowest_empty_orbital": {"eV": 3.84, "percent_on_the_guest": 38}}, "+2": {"nearest_atoms_Å": {"O": [2.22, 2.24, 2.25, 2.4, 2.66, 2.81], "Al": [2.85]}, "guest_off_its_site_Å": 0.41, "largest_move_of_a_host_atom_Å": 0.27, "the_cell's_moment_μB": 2, "moment_on_the_guest_μB": 0.53, "highest_filled_orbital": {"eV": 0.07, "percent_on_the_guest": 20}, "lowest_empty_orbital": {"eV": 3.91, "percent_on_the_guest": 12}}, "+1": {"nearest_atoms_Å": {"O": [2.16, 2.23, 2.41, 2.44, 2.64, 2.76, 2.77]}, "guest_off_its_site_Å": 0.28, "largest_move_of_a_host_atom_Å": 0.19, "the_cell's_moment_μB": 3, "moment_on_the_guest_μB": 0.6, "highest_filled_orbital": {"eV": 0.39, "percent_on_the_guest": 13}, "lowest_empty_orbital": {"eV": 3.96, "percent_on_the_guest": 33}}, "0": {"nearest_atoms_Å": {"O": [2.11, 2.25, 2.25, 2.36, 2.46, 2.56, 2.8], "Al": [2.89]}, "guest_off_its_site_Å": 0.32, "largest_move_of_a_host_atom_Å": 0.2, "the_cell's_moment_μB": 2, "moment_on_the_guest_μB": 0.57, "highest_filled_orbital": {"eV": 0.53, "percent_on_the_guest": 14}, "lowest_empty_orbital": {"eV": 4.33, "percent_on_the_guest": 16}}, "-1": {"nearest_atoms_Å": {"O": [2.18, 2.19, 2.37, 2.37, 2.48, 2.49, 2.78, 2.78]}, "guest_off_its_site_Å": 0.18, "largest_move_of_a_host_atom_Å": 0.18, "the_cell's_moment_μB": 1, "moment_on_the_guest_μB": 0.57, "highest_filled_orbital": {"eV": 0.66, "percent_on_the_guest": 11}, "lowest_empty_orbital": {"eV": 5.12, "percent_on_the_guest": 58}}, "-2": {"nearest_atoms_Å": {"O": [2.45, 2.45, 2.45, 2.45, 2.63, 2.63, 2.64, 2.64], "Al": [2.96, 2.96]}, "guest_off_its_site_Å": 0.0, "largest_move_of_a_host_atom_Å": 0.18, "the_cell's_moment_μB": 0, "highest_filled_orbital": {"eV": 1.67, "percent_on_the_guest": 42}, "lowest_empty_orbital": {"eV": 8.44, "percent_on_the_guest": 0}}}}}, "structure": {"host": {"relaxed_in": "r²SCAN", "relaxed_by": "our DFT code", "cell": {"a": 12.01}, "sites": [["Y", "24c", 0.125, 0, 0.25], ["Al", "16a", 0, 0, 0], ["Al", "24d", 0.375, 0, 0.25], ["O", "96h", 0.0307, 0.0504, 0.649]], "starting_structure": "a measured one from the Crystallography Open Database"}, "defect_in_r²SCAN": {"supercell_vectors_Å": [[6.005, 6.005, -6.005], [6.005, 6.005, 6.005], [6.005, -6.005, -6.005]], "the_16_nearest_atoms_from_the_guest_by_charge_Å": {"+2": [["O", 1.72, 1.12, -0.65], ["O", -1.72, -0.65, 1.13], ["O", 1.72, -1.14, 0.64], ["O", -1.73, 0.64, -1.14], ["O", -0.26, 2.51, 0.4], ["O", -0.26, -2.52, -0.41], ["O", 0.26, 0.41, 2.52], ["O", 0.25, -0.42, -2.53], ["Al", -2.96, -0.01, 0.0], ["Al", 2.96, -0.01, 0.0], ["Al", -1.5, 0.0, 3.03], ["Al", 1.49, 3.03, 0.01], ["Al", -1.5, -0.01, -3.03], ["Al", 1.5, -3.04, -0.01], ["Y", 1.48, -1.51, 3.05], ["Y", -1.48, 3.05, -1.52]], "+1, not settled": [["O", 1.84, 1.14, -0.69], ["O", -1.84, -0.7, 1.15], ["O", -1.85, 0.59, -1.26], ["O", 1.85, -1.26, 0.59], ["O", -0.26, 2.36, 0.34], ["O", 0.26, 0.34, 2.38], ["O", -0.26, -2.5, -0.44], ["O", 0.26, -0.45, -2.52], ["Al", -2.98, -0.07, -0.06], ["Al", 2.99, -0.06, -0.06], ["Al", 1.52, 2.95, -0.06], ["Al", -1.52, -0.07, 2.95], ["Al", -1.5, -0.07, -3.07], ["Al", 1.5, -3.07, -0.06], ["Al", -1.53, 2.93, 1.46], ["Al", 1.53, 1.46, 2.94]], "0, not settled": [["O", 1.7, 0.97, -0.72], ["O", -1.69, -0.73, 0.96], ["O", 1.81, -1.39, 0.5], ["O", -1.82, 0.5, -1.39], ["O", -0.29, 2.4, 0.24], ["O", 0.29, 0.24, 2.41], ["O", 0.28, -0.54, -2.73], ["O", -0.29, -2.74, -0.54], ["Al", 2.94, -0.2, -0.14], ["Al", -2.94, -0.14, -0.2], ["Al", 1.46, 2.88, -0.13], ["Al", -1.47, -0.14, 2.88], ["Al", -1.47, -0.18, -3.17], ["Al", 1.46, -3.17, -0.18], ["Al", 1.53, 1.36, 2.89], ["Al", -1.53, 2.88, 1.37]], "-1": [["O", 1.82, 1.09, -0.72], ["O", -1.82, -0.72, 1.09], ["O", 1.88, -1.36, 0.55], ["O", -1.89, 0.55, -1.36], ["O", -0.29, 2.46, 0.28], ["O", 0.28, 0.28, 2.46], ["O", 0.27, -0.49, -2.66], ["O", -0.28, -2.66, -0.48], ["Al", 2.95, -0.13, -0.1], ["Al", -2.95, -0.1, -0.13], ["Al", 1.48, 2.91, -0.09], ["Al", -1.48, -0.09, 2.91], ["Al", 1.48, -3.1, -0.11], ["Al", -1.48, -0.11, -3.1], ["Al", 1.51, 1.41, 2.93], ["Al", -1.52, 2.93, 1.41]], "-2": [["O", -1.99, -0.67, 1.3], ["O", -1.99, 0.67, -1.3], ["O", 1.99, 1.3, -0.67], ["O", 1.99, -1.3, 0.67], ["O", 0.28, 0.38, 2.57], ["O", -0.27, -2.57, -0.38], ["O", -0.27, 2.57, 0.38], ["O", 0.28, -0.38, -2.57], ["Al", -2.95, 0.0, 0.0], ["Al", 2.95, 0.0, 0.0], ["Al", -1.49, 0.0, 2.99], ["Al", -1.49, 0.0, -2.99], ["Al", 1.5, -2.99, 0.0], ["Al", 1.5, 2.99, -0.01], ["Y", -1.48, -2.95, 1.48], ["Y", 1.49, -1.48, 2.95]]}}}, "notes": {"on all the methods": ["Charges from +4 to −4 were calculated, in a supercell of 80 atoms whose images lie 10.4 Å apart. There, at one mean-value k-point, away from Γ, VASP relaxed 94 defect structures with PBEsol, and then, with r²SCAN, the best at each charge that the defect held. A relaxation stops, often at its first step in the second functional, once it is predicted to gain under 4 meV more in the first or 8 meV in the second (16 after its first step), and that gain is counted. One that runs out of steps may have up to 50 meV left. The size correction (after Kumagai and Oba) uses a static permittivity of 11.2. Of the structures in PBEsol, 40 began from random distortions, at charges of +3, +2, +1, 0, −1 and −2, and nine of these came to no usable end. Where PBEsol left other forms near the best there, the lowest few were relaxed in r²SCAN too. Last, three in PBEsol began from the best structure of a nearby charge. That stage found no clearly lower state that is counted.", "Only the nearest neighbours are listed, so longer bonds may be left out.", "Every value leaves out spin–orbit coupling, which in r²SCAN hardly changes the host's gap.", "The host was relaxed with its symmetry kept. On a coarser k-mesh that both codes took, VASP's gap with the supercell's PAW files differs from our DFT code's in HSE06 by +0.012 eV (+0.2%).", "DD-RSH-CAM's share of exact exchange comes from the electronic permittivity in r²SCAN, and wasn't made self-consistent. Fitted to the screening in the random-phase approximation on r²SCAN's bands, its inverse range is 1.45 Å⁻¹.", "The search can still miss a lower structure. In 91 settled defects of a random sample, twelve further random starting structures at each charge that they held lowered the least energy at some Fermi level by over 0.1 eV in 11, in r²SCAN's first supercell. The median of those falls was 0.4 eV (17% of the gap), and the largest 1.9 eV. Counting unstable charges too, 27 of 424 states fell by over 0.1 eV. This record's values include no such further random structures.", "To scale any error here, 0.1 eV is 1.6% of this crystal's gap in HSE06. The tests and other runs of ours that the methods' notes cite mostly used earlier builds of the programs."], "on r²SCAN": ["Aligned by the mean electrostatic potential, HSE06's valence-band top lies 0.83 eV below r²SCAN's, and its conduction-band bottom 0.31 eV above r²SCAN's, whose gap is 5.12 eV with the supercell's settings. Unless it is said below, a deep level stays put while those edges move, so its depth changes by that edge's shift.", "With r²SCAN, VASP also relaxed the states that are stable or nearly so in a larger supercell, of 160 atoms whose images lie 12.0 Å apart, and corrected them likewise. That changed their energies by −0.16 eV at +3, −0.11 eV at +2, −0.03 eV at +1, 0.00 eV at 0, 0.00 eV at −1 and −0.03 eV at −2. The results include those changes, while the structures and the relaxation that follows a capture are the first cell's. Any other charge takes the change of the nearest one that was repeated. Counting from the valence-band top, the first cell alone gave (+2/+1) at 0.50 eV; (+1/0) at 1.00 eV; (0/−1) at 1.87 eV; (−1/−2) at 3.13 eV.", "At a charge of −2, it has 8 O at 2.47 to 2.62 Å and 2 Al at 2.95 Å, where Y had 8 O at 2.31 to 2.44 Å and 2 Al at 3.00 Å. At a charge of −1, with one unpaired electron and 45% of the atoms' spin on one Ag, it has 8 O at 2.24 to 2.72 Å, where Y had 8 O at 2.31 to 2.44 Å. At a charge of 0, it has 6 O at 2.08 to 2.44 Å, where Y had 8 O at 2.31 to 2.44 Å (of which 2 O are now 2.81 Å away). At a charge of +1, with three unpaired electrons, it has 8 O at 2.28 to 2.57 Å, where Y had 8 O at 2.31 to 2.44 Å. At a charge of +2, with two unpaired electrons and 65% of the atoms' spin on four O and one Ag, it has 8 O at 2.16 to 2.58 Å, where Y had 8 O at 2.31 to 2.44 Å.", "At a charge of −1 the defect can capture an electron from the conduction-band bottom, which frees 3.16 eV. The atoms then move, by 2.2 amu^½ Å in mass-weighted distance, and give 1.09 eV to phonons, so the emission peaks at 2.07 eV. Of that relaxation, 0.41 eV is the correction for the cell's size, mostly for the ions' polarisation beyond it. The motion and its forces are only those within the cell. By the forces that set off that motion, the phonons' mean energy is 63 meV, and so the Huang–Rhys factor is 17. That makes the band 0.62 eV wide at half its height in the cold, and 0.67 eV at 300 K. The two states' parabolas cross 0.98 eV up, which is the classical barrier to capture without light. Any error in HSE06's gap passes into these energies. Stiff modes rule the phonons' mean energy, so the Huang–Rhys factor is a lower bound. This isn't the light of a transition within Ag's own d or f shells, which wasn't calculated. The electron is taken from its band's edge, though by this method it first traps itself in this crystal, by perhaps 0.25 eV, which would lower the zero-phonon line by as much. In our tests of an earlier version of this method in GaN, emission peaks were 0.15 to 0.9 eV too low, or 4 to 26% of its gap.", "Where Ag has a partly filled d or f shell, its levels are less sure, since r²SCAN misplaces such a shell. The spin isn't settled, since in the first supercell, with one unpaired electron the charge of +1 lies only about 0.01 eV higher than with three; and with two unpaired electrons the charge of 0 lies only about 0.07 eV higher than with none.", "With the Fermi level at the valence-band top, the formation energy is 2.50 eV at a charge of +4. By these runs that charge is never stable, and in a larger cell the defect may not keep it.", "O₂ is taken as no richer than at 1000 K and 1 bar, and all else is at 0 K. With the Fermi level less than 2.33 eV below the conduction-band bottom its energy is below zero, so it would form until it had pushed the Fermi level back.", "At a charge of +3, where it isn't stable, the last carriers may be the band's own, which only so small a cell holds near the defect. The size correction reaches 1.7 eV in the first supercell, so the energy at a charge of +3 is less sure. The level (+2/+1) lies inside r²SCAN's own valence band, and would leave the gap if it moved with that edge to HSE06's. By this method, the last hole at a charge of +2 is bound hardly more deeply, if at all, than one that traps itself in the perfect crystal, which gains 0.66 eV with its self-interaction avoided. So it may belong or pass to the host, and that charge may not be stable. HSE06 often makes so wide a gap too narrow, by a few tenths of an eV or, in the widest, by over 2 eV, so levels may lie further from one edge or both than is given, and one just inside the true gap may be missed. The edges' error also passes into the formation energies of charged states, and of those with a shallow or localised carrier.", "The chemical potentials rest on energies at 0 K in r²SCAN, by our DFT code, of the elements, the host and any competing phases, each relaxed within its symmetry and searched for lower magnetic states in small cells. Those phases were picked from lists of known and predicted crystals by earlier calculations and learned potentials' estimates, so one may have been missed. Unmeasured cells that seem to be only the host with a little of the guest weren't counted."], "on HSE06": ["Our DFT code then relaxed the perfect cell and 14 of the defect's structures in HSE06, on the same lattice. The perfect cell's atoms moved by up to 0.01 Å, which gained 0.02 eV, and the defect's structures were given the same moves beforehand. The valence-band top and the gap of 6.28 eV are HSE06's by our DFT code for the crystal's own cell, whose atoms were relaxed likewise, but on a k-mesh and with its symmetry kept. That widened the gap by 0.03 eV.", "At a charge of +3, some of the holes are in a bond between the host's own O atoms. In HSE06 the lowest such bond that we found in the perfect crystal, calculated likewise, has its own level (+2/0) 0.34 eV above the valence-band top. The defect's state in HSE06 lies 0.15 eV higher than it would with such holes in such bonds far away, so they are taken as the host's, and that method counts no charge from +3 up. Whether a charge more positive than +2 is stable isn't known.", "At each structure's end our DFT code searched for a lower electronic state, with the net spin free. The atoms were held in that search, so it can miss a state that is lower only once they have moved. At a charge of +2 the state that counts is that search's, with four unpaired electrons, and lies 0.05 eV below the state with two unpaired electrons from which the search began, which is part of its gain on relaxing.", "At a charge of +4 the defect was also relaxed from the structure and spin that it has in DD-RSH-CAM, which gave the state that counts, whose gain on relaxing is from there. At a charge of +3 the defect was also relaxed from the structure and spin that it has in DD-RSH-CAM, which gave no clearly lower state that it holds tightly. At a charge of +2 the defect was also relaxed from the structure and spin that it has in DD-RSH-CAM, which gave no clearly lower state that it holds tightly. At a charge of +1 the defect was also relaxed from the structure and spin that it has in DD-RSH-CAM, which gave no clearly lower state that it holds tightly. At a charge of 0 the defect was also relaxed from the structure and spin that it has in DD-RSH-CAM, which gave no clearly lower state that it holds tightly.", "With r²SCAN, VASP also relaxed the states that are stable or nearly so in a larger supercell, of 160 atoms whose images lie 12.0 Å apart, and corrected them likewise. That changed their energies by −0.16 eV at +3, −0.11 eV at +2, −0.03 eV at +1, 0.00 eV at 0, 0.00 eV at −1 and −0.03 eV at −2. HSE06 wasn't run in that cell, and its energies at those charges are given the same changes. Any other charge takes the change of the nearest one that was repeated.", "As the Fermi level rises through the gap, the defect's charge seems to go from +3 to +2, then +1, then 0, then −1, then −2. (+3/+2) isn't settled, and came out 0.11 eV above the valence-band top and 6.17 eV below the conduction-band bottom. (+2/+1) lies 0.43 eV above the valence-band top and 5.86 eV below the conduction-band bottom. (+1/0) lies 0.63 eV above the valence-band top and 5.66 eV below the conduction-band bottom. (0/−1) lies 1.50 eV above the valence-band top and 4.79 eV below the conduction-band bottom. (−1/−2) lies 2.78 eV above the valence-band top and 3.50 eV below the conduction-band bottom.", "Counting from the valence-band top, the study from r²SCAN's energies, in HSE06's gap of 6.25 eV on r²SCAN's structure, has (+2/+1) at 0.58 eV; (+1/0) at 1.03 eV; (0/−1) at 1.87 eV; (−1/−2) at 3.09 eV.", "At a charge of −2, it has 8 O at 2.46 to 2.61 Å and 2 Al at 2.96 Å, where Y had 8 O at 2.30 to 2.44 Å and 2 Al at 3.00 Å. At a charge of −1, with one unpaired electron and 49% of the atoms' spin on one Ag, it has 6 O at 2.22 to 2.49 Å, where Y had 8 O at 2.30 to 2.44 Å (of which 2 O are now 2.74 Å away). At a charge of 0, it has 6 O at 2.03 to 2.41 Å, where Y had 8 O at 2.30 to 2.44 Å (of which 2 O are now 2.82 Å away). At a charge of +1, with three unpaired electrons and 70% of the atoms' spin on one Ag and four O, it has 8 O at 2.23 to 2.71 Å, where Y had 8 O at 2.30 to 2.44 Å.", "The defect's own relaxation in HSE06 gained 0.10 eV at +4, 0.08 eV at +3, 0.44 eV at +2, 0.11 eV at +1, 0.02 eV at 0, 0.01 eV at −1 and 0.00 eV at −2.", "At a charge of −1 the defect can capture an electron from the conduction-band bottom, which frees 3.50 eV. The atoms then move, by 2.5 amu^½ Å in mass-weighted distance, and give 1.21 eV to phonons, so the emission peaks at 2.29 eV. Of that relaxation, 0.42 eV is the correction for the cell's size, mostly for the ions' polarisation beyond it. The motion and its forces are only those within the cell. By the forces that set off that motion, the phonons' mean energy is 63 meV, and so the Huang–Rhys factor is 19. That makes the band 0.65 eV wide at half its height in the cold, and 0.71 eV at 300 K. The two states' parabolas cross 1.1 eV up, which is the classical barrier to capture without light. Any error in HSE06's gap passes into these energies. Stiff modes rule the phonons' mean energy, so the Huang–Rhys factor is a lower bound. This isn't the light of a transition within Ag's own d or f shells, which wasn't calculated. This hybrid's light, as it's calculated here, wasn't checked against measurement.", "Where Ag has a partly filled d or f shell, its levels are less sure, since its starting structures and spins come from semilocal functionals, and a hybrid too can misplace such a shell. That near the valence-band top, and at so high a charge, (+3/+2) may not lie in the gap at all, given the error of the correction for the cell's size.", "The charge +1 is stable by only 0.10 eV, which is within this method's error, so it may not be stable at all. In the study in r²SCAN, the last hole at a charge of +2 is bound hardly more deeply, if at all, than one that traps itself in the perfect crystal, which gains 0.66 eV with its self-interaction avoided. So it may belong or pass to the host, and that charge may not be stable. HSE06 often makes so wide a gap too narrow, by a few tenths of an eV or, in the widest, by over 2 eV, so levels may lie further from one edge or both than is given, and one just inside the true gap may be missed.", "The search can miss holes that are trapped on separate anions, and the hybrid was given a further start for them only where its notes say so, on one choice of atoms. So a state with several holes may lie lower than any here, by some tenths of an eV or more, which would move or add levels on the valence band's side."], "on DD-RSH-CAM": ["Our DFT code then relaxed the perfect cell and 13 of the defect's structures in DD-RSH-CAM, on the same lattice. The perfect cell's atoms moved by up to 0.02 Å, which gained 0.08 eV, and the defect's structures were given the same moves beforehand. The valence-band top and the gap of 8.08 eV are DD-RSH-CAM's by our DFT code for the crystal's own cell, whose atoms were relaxed likewise, but on a k-mesh and with its symmetry kept. That widened the gap by 0.01 eV. DD-RSH-CAM's share of exact exchange falls from 100% at short range to 29% at long range, which is the inverse of the crystal's electronic permittivity, and is half way between at 0.3 Å.", "At a charge of +3, some of the holes are in a bond between the host's own O atoms. In DD-RSH-CAM the lowest such bond that we found in the perfect crystal, calculated likewise, has its own level (+2/0) 1.56 eV above the valence-band top. The defect's state in DD-RSH-CAM lies 0.59 eV higher than it would with such holes in such bonds far away, so they are taken as the host's, and that method counts no charge from +3 up. Whether a charge more positive than +2 is stable isn't known.", "At each structure's end our DFT code searched for a lower electronic state, with the net spin free. The atoms were held in that search, so it can miss a state that is lower only once they have moved. At a charge of +4 the state that counts is that search's, with opposed moments and no net spin, and lies 1.32 eV below the state with no net spin from which the search began, which is part of its gain on relaxing.", "At a charge of +3 the defect was also relaxed from the structure and spin that it has in HSE06, which gave no clearly lower state that it holds tightly. At a charge of +2 the defect was also relaxed from the structure and spin that it has in HSE06, which gave no clearly lower state that it holds tightly. At a charge of +1 the defect was also relaxed from the structure and spin that it has in HSE06, which gave no clearly lower state that it holds tightly. At a charge of 0 the defect was also relaxed from the structure and spin that it has in HSE06, which gave no clearly lower state that it holds tightly.", "With r²SCAN, VASP also relaxed the states that are stable or nearly so in a larger supercell, of 160 atoms whose images lie 12.0 Å apart, and corrected them likewise. That changed their energies by −0.16 eV at +3, −0.11 eV at +2, −0.03 eV at +1, 0.00 eV at 0, 0.00 eV at −1 and −0.03 eV at −2. DD-RSH-CAM wasn't run in that cell, and its energies at those charges are given the same changes. Any other charge takes the change of the nearest one that was repeated.", "As the Fermi level rises through the gap, the defect's charge seems to go from +4 to +3, then +2, then +1, then 0, then −1, then −2. (+4/+3) isn't settled, and came out 0.38 eV above the valence-band top and 7.70 eV below the conduction-band bottom. (+3/+2) isn't settled, and came out 0.87 eV above the valence-band top and 7.21 eV below the conduction-band bottom. (+2/+1) lies 1.66 eV above the valence-band top and 6.42 eV below the conduction-band bottom. (+1/0) lies 2.03 eV above the valence-band top and 6.05 eV below the conduction-band bottom. (0/−1) lies 2.47 eV above the valence-band top and 5.61 eV below the conduction-band bottom. (−1/−2) lies 3.74 eV above the valence-band top and 4.34 eV below the conduction-band bottom.", "Counting from the valence-band top, the study from r²SCAN's energies, in HSE06's gap of 6.3 eV, has (+2/+1) at 0.58 eV; (+1/0) at 1.03 eV; (0/−1) at 1.87 eV; (−1/−2) at 3.09 eV. That puts (+2/+1) 5.67 eV, (+1/0) 5.22 eV, (0/−1) 4.38 eV and (−1/−2) 3.16 eV below HSE06's conduction-band bottom.", "At a charge of −2, it has 8 O at 2.45 to 2.64 Å and 2 Al at 2.96 Å, where Y had 8 O at 2.30 to 2.46 Å and 2 Al at 3.00 Å. At a charge of −1, with one unpaired electron and 56% of the atoms' spin on one Ag, it has 6 O at 2.18 to 2.49 Å, where Y had 8 O at 2.30 to 2.46 Å (of which 2 O are now 2.78 Å away). At a charge of 0, with two unpaired electrons and 67% of the atoms' spin on one O and one Ag, it has 6 O at 2.11 to 2.56 Å, where Y had 8 O at 2.30 to 2.46 Å (of which 2 O are now 2.80 to 2.90 Å away), and lies 0.3 Å off the site. At a charge of +2, with two unpaired electrons and 75% of the atoms' spin on three O and one Ag, it has 5 O at 2.10 to 2.40 Å, where Y had 8 O at 2.30 to 2.46 Å (of which 3 O are now 2.66 to 3.05 Å away), and lies 0.4 Å off the site.", "The defect's own relaxation in DD-RSH-CAM gained 1.86 eV at +4, 0.57 eV at +3, 1.36 eV at +2, 0.74 eV at +1, 0.57 eV at 0, 0.02 eV at −1 and 0.01 eV at −2.", "At a charge of −1 the defect can capture an electron from the conduction-band bottom, which frees 4.34 eV. The atoms then move, by 2.7 amu^½ Å in mass-weighted distance, and give 1.42 eV to phonons, so the emission peaks at 2.92 eV. Of that relaxation, 0.43 eV is the correction for the cell's size, mostly for the ions' polarisation beyond it. The motion and its forces are only those within the cell. By the forces that set off that motion, the phonons' mean energy is 65 meV, and so the Huang–Rhys factor is 22. That makes the band 0.71 eV wide at half its height in the cold, and 0.77 eV at 300 K. The two states' parabolas cross 1.5 eV up, which is the classical barrier to capture without light. Any error in DD-RSH-CAM's gap passes into these energies. Stiff modes rule the phonons' mean energy, so the Huang–Rhys factor is a lower bound. This isn't the light of a transition within Ag's own d or f shells, which wasn't calculated. This hybrid's light, as it's calculated here, wasn't checked against measurement.", "Where Ag has a partly filled d or f shell, its levels are less sure, since its starting structures and spins come from semilocal functionals, and a hybrid too can misplace such a shell.", "In the study in r²SCAN, the last hole at a charge of +2 is bound hardly more deeply, if at all, than one that traps itself in the perfect crystal, which gains 0.66 eV with its self-interaction avoided. So it may belong or pass to the host, and that charge may not be stable. In our tests on oxides of Zn, Cd or main-group metals, DD-RSH-CAM's gap was usually wider than the measured one, in nine of them by 0.7 eV on average. So this gap may be too wide, and levels may lie nearer one edge or both than is given.", "The search can miss holes that are trapped on separate anions, and the hybrid was given a further start for them only where its notes say so, on one choice of atoms. So a state with several holes may lie lower than any here, by some tenths of an eV or more, which would move or add levels on the valence band's side."]}, "run_times": ["HSE06 single point, with a search for lower states, in our DFT code, 2 runs (80 atoms): 103 to 205 s each on 8 vCPUs (AMD EPYC).", "HSE06 relaxation, with a search for lower states, in our DFT code, 15 runs (80 atoms): 130 to 8,695 s each on 8 vCPUs (AMD EPYC, Intel Xeon).", "HSE06 band edges of the host in our DFT code (80 atoms): 66 s on 16 vCPUs (AMD EPYC).", "HSE06 relaxation of the host's own cell in our DFT code (80 atoms): 94 s on 8 vCPUs (AMD EPYC).", "HSE06 band edges of the host in our DFT code (80 atoms): 434 s on 8 vCPUs (Intel Xeon).", "DD-RSH-CAM single point, with a search for lower states, in our DFT code, 2 runs (80 atoms): 278 to 325 s each on 8 vCPUs (AMD EPYC).", "DD-RSH-CAM relaxation, with a search for lower states, in our DFT code, 14 runs (80 atoms): 237 to 9,323 s each on 8 vCPUs (AMD EPYC, Intel Xeon).", "DD-RSH-CAM band edges of the host in our DFT code (80 atoms): 80 s on 16 vCPUs (AMD EPYC).", "DD-RSH-CAM relaxation of the host's own cell in our DFT code (80 atoms): 570 s on 8 vCPUs (Intel Xeon).", "DD-RSH-CAM band edges of the host in our DFT code (80 atoms): 540 s on 8 vCPUs (Intel Xeon).", "HSE06 single point of a reference in our DFT code, 2 runs (1 to 2 atoms): 16 to 32 s each on 8 vCPUs (AMD EPYC).", "r²SCAN single point, with a search for lower states, in our DFT code, 6 runs (80 atoms): 37 to 203 s each on 8 vCPUs (AMD EPYC, Intel Xeon).", "r²SCAN single point of a reference in our DFT code, 2 runs (1 to 2 atoms): 4 to 11 s each on 8 vCPUs (AMD EPYC, Intel Xeon).", "G₀W₀ of the host in our DFT code (80 atoms): 156 s on 16 vCPUs (Intel Xeon).", "G₀W₀ of a doped supercell in our DFT code, 2 runs (80 atoms): 47 s each on 16 vCPUs (AMD EPYC)."]}